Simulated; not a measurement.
{"formula": "Ca2ZnBi2", "space_group": "Cmc2_1", "property": "spin–orbit splittings at the band edges", "method": {"name": "r²SCAN with spin–orbit coupling", "program": "dft", "known_error": "In our tests on 11 semiconductors with no atom heavier than tellurium, r²SCAN's split-off energies were typically 5% under the measured ones (in Carrier and Wei, arXiv:cond-mat/0403409), while its gaps are usually too narrow, and its spin splittings have had only one test against measurement (Sakano et al., arXiv:1205.3005)."}, "notes": ["The bands, and so the gap, were made self-consistent with spin–orbit coupling, with no atom moved.", "The remaining notes are on the crystal's structure and ground state.", "Without spin–orbit coupling, the gap in r²SCAN+rVV10 of a compound of Pb, Bi or Po can be far wider than the real one, as it is in PbTe and Bi₂Te₃.", "With spin–orbit coupling a gap in r²SCAN+rVV10 is usually too narrow, so it needn't be nearer the real one than the gap without."], "values": {"r²SCAN_gap_without_the_coupling_eV": 0.26, "r²SCAN_gap_with_the_coupling_eV": 0.0}, "structure": {"cell": {"a": 4.629, "b": 17.256, "c": 7.296}, "sites": [["Ca", "4a", 0, 0.0162, 0], ["Ca", "4a", 0, 0.2028, 0.3004], ["Zn", "4a", 0, 0.4094, 0.1629], ["Bi", "4a", 0, 0.1697, 0.7613], ["Bi", "4a", 0, 0.429, 0.7758]], "relaxed_in": "r²SCAN+rVV10", "starting_structure": "a calculated one, made by putting other elements into a structure from the Materials Project or the Crystallography Open Database and relaxing it with the learned potential PET-OMat"}, "ground_state": {"method": "r²SCAN+rVV10", "program": "dft", "energy_above_hull_meV_per_atom": 8, "magnetic_order": "none"}, "notes_on_the_results": {"notes": ["With the coupling any gap is under 0.05 eV in this functional, so there are no band edges to tell of."]}, "run_times": {"this_property": ["r²SCAN single point, 2 runs (10 atoms): 12 s (36 k-points) and 30 s (160 k-points) on 4 vCPUs (AMD EPYC).", "r²SCAN single point with band energies (10 atoms, 120 k-points, bands at 83 k-points): 16 s on 16 vCPUs (AMD EPYC).", "r²SCAN single point with band energies, 3 runs (10 atoms, 120 k-points): from 25 s (bands at 12 k-points) to 46 s (bands at 16 k-points) on 4 vCPUs (AMD EPYC), summing to 1.9 min.", "r²SCAN+SOC single point with band energies (10 atoms, 48 k-points, with a search for the band edges over many further k-points): 75 s on 16 vCPUs (AMD EPYC).", "Together these used 35 vCPU-minutes."]}}